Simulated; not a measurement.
{"formula": "ZnGeP2", "space_group": "I-42d", "property": "electric field gradients and quadrupole couplings", "method": {"name": "r²SCAN", "program": "dft", "known_error": "In our tests on 74 crystals, 83 quadrupole couplings of various elements lay typically 10% from the measured ones, and within 25% four times in five, though small ones can be far off."}, "notes": ["The gradients are for atoms at rest. Vzz is the tensor's principal value of largest size. A coupling is the size of eQVzz/h, for the isotope's tabulated quadrupole moment Q (Stone, IAEA, INDC(NDS)-0833, 2021).", "The remaining notes are on the crystal's structure and ground state.", "The gap in r²SCAN is typically 20 to 30% too narrow, by our tests."], "caution": "The crystal's structure or ground state is in some doubt; see the notes after the results.", "structure": {"cell": {"a": 5.447, "c": 10.73}, "sites": [["Zn", "4a", 0, 0, 0], ["Ge", "4b", 0, 0, 0.5], ["P", "8d", 0.2542, 0.25, 0.125]], "relaxed_in": "r²SCAN", "starting_structure": "a measured one from the Crystallography Open Database"}, "values": {"sites": {"Zn": {"Vzz_1e21_V_per_m2": 0.76, "asymmetry": 0.0, "Vzz_axis": "along c", "isotope": "67Zn", "quadrupole_coupling_size_MHz": 2.25, "highest_NQR_line_MHz": 0.676}, "Ge": {"Vzz_1e21_V_per_m2": 0.022, "asymmetry": 0.0, "isotope": "73Ge", "quadrupole_coupling_size_MHz": 0.106, "highest_NQR_line_MHz": 0.018}, "P": {"Vzz_1e21_V_per_m2": -7.42, "asymmetry": 0.79}}}, "ground_state": {"method": "r²SCAN", "program": "dft", "energy_above_hull_meV_per_atom": 0, "magnetic_order": "none"}, "notes_on_the_results": {"notes": ["The remaining notes are on the crystal's structure and ground state.", "Learned potentials relaxed some other structures of this formula and put them higher, and DFT didn't calculate them, so one may still be lower."]}, "run_times": {"this_property": ["r²SCAN single point with electric field gradients (8 atoms, 245 k-points): 15 s on 4 vCPUs (Intel Xeon)."]}}